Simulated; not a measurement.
{"compound": "Mn(tmeda)(CH2SiMe3)2", "formula": "C14H38MnN2Si2", "g_per_mol": 345.6, "ligands_with_charges_guessed_from_their_bond_lengths": {"tmeda": "CN(C)CCN(C)C, bound by 2 N", "CH2SiMe3": "C[Si](C)(C)[CH2-], bound by 1 C"}, "crystal": "The start is a measured structure (at 123 K, Alberola et al., 2009, doi:10.1021/om801135d; COD 4068862). As it's used here, it's in C2/c and is made of molecules, with 2 C14H38MnN2Si2 in a primitive cell.", "method": "Plane-wave PAW DFT in VASP 6.6.1, at 520 eV, without spin–orbit coupling. rev-vdW-DF2 relaxed the crystal, with its cell and in its starting symmetry unless a mode at Γ proved clearly unstable, and the free molecule. r²SCAN-D4, r²SCAN+rVV10 and, in all but the dearest crystals, PBE0-D4 are single points on those structures. The compound is taken to stay this crystal and to evaporate whole: melting, other crystal forms, the loss of a ligand and decomposition weren't calculated, so a value doesn't show that it can be sublimed. Each molecule is in a cube that keeps it over 9 Å from its images, with a dipole correction. The crystal's k-mesh is 2×2×2 for its energies, in a primitive cell of 9.7×10.4×12.3 Å, and repeats over at least 10.5 Å for its relaxation. PBE0's exact exchange is cut off at 7 Å in both phases. No larger or smaller molecule was tried in the vapour. Its vibrations weren't calculated, so it has no vapour pressure, and the crystal's stability is untested.", "known_errors": ["In a check against measurements, rev-vdW-DF2 met our marks for enthalpies and temperatures, but missed our mark for changes between like compounds. They're mostly halides, carbonyls, cyclopentadienyls and β-diketonates, with no amide or alkoxide. Some vibrations, single points and gases' shapes were redone after its first scores.", "On 69 measured crystals the enthalpy's mean error was 13% in rev-vdW-DF2, 13% in r²SCAN-D4, 19% in r²SCAN+rVV10 and 11% in PBE0-D4, with biases of +8%, +3%, +17% and +3%. Part of that is the measurements', as two of one compound differ by 13% on average, in the 39 that have several. In rev-vdW-DF2 the change between 92 like pairs was off by 14 kJ/mol (81% of its mean size), with the right sign in 40 of the 53 changes of 10 kJ/mol or more.", "On 29, the kelvins at which a measured pressure is reached were off by 8%, 12%, 8% and 12%, in that order of methods, and the pressures by a mean 1.0, 1.6, 1.0 and 1.7 powers of ten. For the 16 metal-organics, hypothetical packings included, log10 of the calculated pressure over the measured one averaged +1.2, +1.9, +0.1 and +2.4, and 9 M(acac)3's entropies of sublimation were 12 to 20% too high, which r²SCAN+rVV10's high enthalpies offset.", "Hypothetical packings were off by 24% in 25 enthalpies and 15% in 6 temperatures, in rev-vdW-DF2. The worst temperature, ZrBr4's, was off by -44%.", "A second DFT program, our DFT code, repeated 44 early crystals' static energies on the same structures. It differed by a mean 1.5% in r²SCAN+rVV10, but was always lower in rev-vdW-DF2: by 4 to 7% for compounds with carbon, and by up to 18% for halides.", "In small crystals, 680 eV (six tested) or finer grids (five) moved the static energies by 0.6% at most. Another 3 Å on the least vacuum and the mesh's least repeat (eleven) moved them by up to 0.3%, or 2% in SbI3. A larger cell for the vibrations moved six crystals' entropies by up to 1.6%, and their lowest optical modes by up to 7%, but in 39 whose first cell had forces of over 0.04 eV/Å it moved the entropy by up to 6%, and in 17 of those a low mode by 10 to 58%. ", "For a random 30 early molecules of over 35 atoms, a longer search of the gas's shapes, from another seed, gained at most 0.6 kJ/mol (0.3% of the static energy). "], "spin": {"net_unpaired_electrons": "5", "about": "The lowest that was found in r²SCAN, for the molecule in its starting shape. It's held in both phases, with the crystal's molecules parallel.", "others_in_kJ_per_mol_above_it": {"3": 169, "1": 232}}, "sublimation": [{"change": "Mn(tmeda)(CH2SiMe3)2, crystal → Mn(tmeda)(CH2SiMe3)2, gas", "static_energy_kJ_per_mol": {"rev-vdW-DF2": 129.4, "r²SCAN-D4": 118.5, "r²SCAN+rVV10": 131.3, "PBE0-D4": 114.3, "range": "17.0 kJ/mol, 14% of their mean size"}, "enthalpy_at_298_K_kJ_per_mol_guessed_as_2RT_less": {"rev-vdW-DF2": 124.5, "r²SCAN-D4": 113.5, "r²SCAN+rVV10": 126.3, "PBE0-D4": 109.3, "range": "17.0 kJ/mol, 14% of their mean size"}}], "parts_of_the_first_static_energy_kJ_per_mol": {"parting_the_rigid_molecules_in_rev-vdW-DF2": 137.0, "their_relaxing_in_the_gas_in_rev-vdW-DF2": -7.6, "the_D4_term_of_r²SCAN-D4": 73.1, "the_D4_term_of_PBE0-D4": 112.5}, "in_rev-vdW-DF2": {"mean_bonds_Å": {"measured": {"Mn–C": 2.138, "Mn–N": 2.328}, "relaxed_crystal": {"Mn–C": 2.109, "Mn–N": 2.326}, "gas": {"Mn–C": 2.104, "Mn–N": 2.331}}, "crystal": {"density_g_per_cm3": 1.096, "short_contacts_between_molecules_Å": {"H···H": 2.19, "C···H": 2.95, "Si···H": 3.42}, "space_group": "C2/c", "hall_symbol": "-C 2yc", "cell_Å_and_degrees": [18.275, 9.729, 12.327, 90.0, 107.179, 90.0], "fractional_sites": "Mn 0.5000 0.0936 0.2500; Si 0.8352 0.3930 0.1856; N 0.9729 0.7758 0.1221; C 0.8898 0.7968 0.0717; C 0.5083 0.2578 0.0299; C 0.5081 0.3952 0.1930; C 0.8041 0.4456 0.0310; C 0.8864 0.2218 0.1980; C 0.7435 0.3618 0.2249; C 0.8972 0.5245 0.2762; H 0.8613 0.8072 0.1382; H 0.8652 0.7074 0.0190; H 0.8784 0.8906 0.0179; H 0.5703 0.2421 0.0657; H 0.9834 0.6676 0.9784; H 0.9979 0.8494 0.9738; H 0.5703 0.3915 0.2054; H 0.9866 0.9926 0.1480; H 0.7697 0.5409 0.0185; H 0.8531 0.4640 0.9981; H 0.7683 0.3657 0.9772; H 0.9411 0.2331 0.1780; H 0.8515 0.1439 0.1405; H 0.8997 0.1814 0.2854; H 0.7565 0.3215 0.3123; H 0.7057 0.2870 0.1674; H 0.7117 0.4591 0.2215; H 0.8612 0.6170 0.2746; H 0.9130 0.4870 0.3653"}, "gas": {"Mn(tmeda)(CH2SiMe3)2": {"search": "The learned potential OrbMol-v2 relaxed 32 shaken starts, with any groups turned, and no other isomer tried. DFT relaxed the shape that it has in the crystal's start, and the potential's lowest. The second ended lower, by 3.2 kJ/mol.", "ligand_atoms_at_bonding_distance": "Mn has 2 C and 2 N", "dipole_D_in_r²SCAN": 7.83, "structure_Å": "Mn -0.030 -0.222 -0.312; Si 1.892 -1.300 2.162; Si -1.060 2.799 0.765; N 0.883 -0.959 -2.325; N -1.964 -0.943 -1.394; C 1.538 -2.269 -2.167; C 1.857 0.016 -2.844; C -2.768 0.212 -1.827; C -2.770 -1.802 -0.509; C -0.283 -1.047 -3.227; C -1.476 -1.716 -2.555; C 1.727 0.366 3.039; C 2.275 -2.603 3.485; C 3.427 -1.198 1.049; C -0.070 3.970 1.872; C -2.362 3.832 -0.148; C -2.015 1.645 1.935; C 0.371 -1.666 1.163; C 0.028 1.879 -0.439; H 1.902 -2.651 -3.143; H 0.845 -2.998 -1.729; H 2.388 -2.165 -1.481; H 1.386 1.006 -2.911; H 2.708 0.083 -2.151; H 2.235 -0.284 -3.843; H -2.167 0.889 -2.449; H -3.097 0.775 -0.945; H -3.659 -0.116 -2.401; H -2.152 -2.632 -0.141; H -3.108 -1.215 0.357; H -3.659 -2.204 -1.036; H -0.547 -0.022 -3.530; H -0.022 -1.603 -4.153; H -1.192 -2.717 -2.194; H -2.288 -1.859 -3.299; H 0.844 0.387 3.699; H 2.613 0.579 3.660; H 1.619 1.188 2.313; H 1.441 -2.688 4.202; H 3.185 -2.355 4.057; H 2.422 -3.597 3.032; H 3.616 -2.153 0.530; H 4.328 -0.965 1.641; H 3.319 -0.407 0.288; H 0.685 3.420 2.459; H -0.723 4.502 2.584; H 0.461 4.724 1.270; H -2.982 3.215 -0.819; H -1.880 4.606 -0.767; H -3.042 4.339 0.557; H -2.721 0.993 1.392; H -2.605 2.225 2.666; H -1.330 0.990 2.497; H 0.449 -2.686 0.731; H -0.498 -1.688 1.855; H -0.210 2.227 -1.466; H 1.081 2.173 -0.256"}}}, "run_times": ["r²SCAN single point on a molecule, to choose its spin, in VASP, 3 runs (57 atoms): 101 to 366 s each on 16 vCPUs (Intel Xeon).", "rev-vdW-DF2 relaxation of a crystal and its cell in VASP (114 atoms): 1,915 s on 16 vCPUs (Intel Xeon).", "single points on a crystal, up to r²SCAN+rVV10, in VASP (114 atoms): 2,961 s on 16 vCPUs (AMD EPYC).", "single points on a crystal, up to PBE0, in VASP (114 atoms): 44,581 s on 32 vCPUs (AMD EPYC).", "rev-vdW-DF2 single point on a molecule in its crystal's shape, in VASP (57 atoms): 2,482 s on 16 vCPUs (Intel Xeon).", "a search of a molecule's shapes, with the learned potential OrbMol-v2 (57 atoms): 86 s on 8 vCPUs (Intel Xeon).", "rev-vdW-DF2 relaxation of a molecule in VASP, 2 runs (57 atoms): 774 to 1,344 s each on 16 vCPUs (AMD EPYC).", "single points on a molecule, up to r²SCAN+rVV10, in VASP (57 atoms): 7,680 s on 16 vCPUs (AMD EPYC).", "single points on a molecule, up to PBE0, in VASP (57 atoms): 7,098 s on 16 vCPUs (AMD EPYC)."]}